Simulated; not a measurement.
{"formula": "Na5LiCo2(CO3)2(PO4)2", "space_group": "P1", "property": "relaxed structure and formation energy", "method": {"name": "r²SCAN+U (U = 2.3 eV on Co)", "program": "dft", "known_error": "On oxides and halides with a U in our tests, it missed measured formation enthalpies by 0.03 eV per atom and volumes by 1% on average. Its competing phases and elements may have used any of our builds. Put on one zero, their energies agreed within 0.13 meV per atom in nine of ten, but about one magnetic run in fifty ended in another state."}, "notes": ["A learned potential took the relaxation's first steps, and DFT finished it. No distortion of lower symmetry was looked for, except any that an order of spins or orbitals brings, so the crystal may be unstable against one.", "The hull is built from a list of measured and predicted phases of these elements, in the same method. Most of those were relaxed by a learned potential and then loosely by DFT, which in a few left the potential's cell as it was.", "The energies of the metals with a U, and of O₂, F₂ and Cl₂, each have a shift that is fitted to measured formation enthalpies.", "A label such as Na1 counts that element's sites, in the structure's order.", "Its gap is called direct or indirect in the zone of the magnetic cell, which is twice as large as the crystal's primitive cell and folds its bands.", "In our tests on oxides, the gap in r²SCAN with a U missed measured ones by 0.5 eV on average, and was about as often too wide as too narrow.", "r²SCAN+U can choose the wrong magnetic order, or give one to a crystal that really has none."], "caution": "Some of these results are doubtful; see the notes after them.", "values": {"formation_energy_eV_per_atom": -2.126, "energy_above_hull_meV_per_atom": 12, "band_gap_eV": 3.6, "gap_is_direct": true, "least_direct_gap_eV": 3.6, "density_g_per_cm3": 3.11, "volume_Å3_per_atom": 11.27, "magnetic_order": "antiferromagnetic", "kind_of_order_is_decided_in_this_method": true, "net_moment_μB_per_formula_unit": 0.0, "dimensions_of_bonding": 3, "is_polar": true, "nearest_neighbours_Å": {"C–O": 1.28, "P–O": 1.53, "Co–O": 2.03, "Li–O": 2.04, "Na–O": 2.25}, "neighbours": {"Na1 and Na2": "7 O at 2.25 to 2.77 Å [distorted NaO₇ pentagonal bipyramid]", "Na3": "7 O at 2.31 to 2.64 Å", "Na4": "6 O at 2.30 to 2.67 Å and 3 C (1 at 2.80, 1 at 2.86 and 1 at 3.18 Å) [1 more C at 3.40 Å]", "Na5": "6 O at 2.31 to 2.63 Å and 3 C (1 at 2.80, 1 at 2.84 and 1 at 3.18 Å) [1 more C at 3.40 Å]", "Li": "6 O (4 at 2.04 to 2.25 and 2 at 2.61 to 2.73 Å) [1 more O at 3.10 Å]", "Co1 and Co2": "6 O at 2.03 to 2.28 Å [CoO₆ octahedron, uneven bonds, angles 59 to 119°]", "C1": "3 O (1 at 1.28 and 2 at 1.29 Å) and 6 Na at 2.80 to 3.37 Å", "C2": "3 O (1 at 1.28 and 2 at 1.29 Å) and 3 Na (1 at 2.80, 1 at 2.84 and 1 at 3.18 Å)", "P1 and P2": "4 O at 1.53 to 1.56 Å", "O1": "1 C at 1.28 Å and 4 Na at 2.26 to 2.67 Å", "O2 and O12": "1 P at 1.53 to 1.55 Å, 1 Co at 2.03 to 2.09 Å and 2 Na at 2.25 to 2.41 Å", "O3 and O11": "1 C at 1.29 Å, 1 Co at 2.16 to 2.27 Å, 2 Na at 2.30 to 2.49 Å and 1 Li at 2.61 to 2.73 Å", "O4 and O10": "1 C at 1.29 Å, 1 Co at 2.18 to 2.28 Å and 3 Na at 2.31 to 2.56 Å", "O5, O9 and O13": "1 P at 1.54 to 1.56 Å, 1 Li at 2.04 to 2.07 Å, 1 Co at 2.08 to 2.11 Å and 1 Na at 2.31 to 2.48 Å", "O6": "1 C at 1.28 Å, 1 Li at 2.25 Å and 3 Na (1 at 2.33, 1 at 2.45 and 1 at 2.63 Å)", "O7 and O14": "1 P at 1.54 to 1.55 Å, 1 Co at 2.06 to 2.08 Å (P–O–Co 137 to 140°) and 3 Na at 2.47 to 2.74 Å", "O8": "1 P at 1.55 Å, 1 Co at 2.07 Å (P–O–Co 133°) and 3 Na (1 at 2.38, 1 at 2.47 and 1 at 2.77 Å)"}, "shortest_distances_of_other_pairs_Å": {"Li–Co": 2.86, "Na–P": 2.91, "Na–Co": 3.0, "Na–Li": 3.14, "Na–Na": 3.25}, "lowest_mixture_of_other_formulas": [{"formula": "Na3Co(CO3)(PO4)", "space_group": "P2_1/m", "share_of_atoms": 0.833, "formation_energy_eV_per_atom": -2.121}, {"formula": "Li3PO4", "space_group": "Pmn2_1", "share_of_atoms": 0.103, "formation_energy_eV_per_atom": -2.662, "structure_is_from": "the Materials Project"}, {"formula": "CoCO3", "space_group": "R-3c", "share_of_atoms": 0.064, "formation_energy_eV_per_atom": -1.523, "structure_is_from": "the Materials Project"}], "energy_above_that_mixture_meV_per_atom": 12}, "structure": {"cell": {"a": 5.077, "b": 6.563, "c": 8.8, "alpha": 91.33, "beta": 90.53, "gamma": 89.77}, "sites": [["Na", "1a", 0, 0, 0], ["Na", "1a", 0.0031, 0.5049, -0.0021], ["Na", "1a", 0.4974, -0.0003, 0.5212], ["Na", "1a", 0.5155, 0.7441, 0.1806], ["Na", "1a", 0.9913, 0.2665, 0.3446], ["Li", "1a", 0.5356, 0.477, 0.5524], ["Co", "1a", 0.5309, 0.2531, 0.9097], ["Co", "1a", 0.9658, 0.7483, 0.6126], ["C", "1a", 0.0245, 0.7485, 0.3223], ["C", "1a", 0.4856, 0.2615, 0.2052], ["P", "1a", 0.0454, 0.2537, 0.6732], ["P", "1a", 0.4482, 0.7467, 0.842], ["O", "1a", 0.0416, 0.7587, 0.1772], ["O", "1a", 0.1454, 0.7421, 0.8198], ["O", "1a", 0.2315, 0.7296, 0.4062], ["O", "1a", 0.2751, 0.2634, 0.1218], ["O", "1a", 0.348, 0.2788, 0.6945], ["O", "1a", 0.4741, 0.266, 0.3506], ["O", "1a", 0.5227, 0.9416, 0.9344], ["O", "1a", 0.5324, 0.5671, 0.9423], ["O", "1a", 0.577, 0.7361, 0.6849], ["O", "1a", 0.7096, 0.2544, 0.1365], ["O", "1a", 0.7971, 0.7558, 0.3863], ["O", "1a", 0.9166, 0.244, 0.8297], ["O", "1a", 0.9307, 0.4314, 0.5814], ["O", "1a", 0.9915, 0.0594, 0.576]], "relaxed_in": "r²SCAN+U (U = 2.3 eV on Co)", "before_relaxation": {"source": "a calculated one from the Materials Project", "space_group": "P1", "cell": {"a": 5.201, "b": 6.652, "c": 8.863, "alpha": 90.47, "beta": 91.64, "gamma": 90.05}, "sites": [["Na", "1a", 0, 0, 0], ["Na", "1a", 0.0016, 0.5137, 0.0015], ["Na", "1a", 0.4908, 0.0149, 0.5378], ["Na", "1a", 0.5212, 0.7543, 0.1871], ["Na", "1a", 0.9793, 0.2691, 0.3511], ["Li", "1a", 0.518, 0.4877, 0.56], ["Co", "1a", 0.5238, 0.2594, 0.9198], ["Co", "1a", 0.9654, 0.7526, 0.614], ["C", "1a", 0.0374, 0.7565, 0.3303], ["C", "1a", 0.4672, 0.2661, 0.2124], ["P", "1a", 0.0289, 0.2612, 0.6818], ["P", "1a", 0.4517, 0.7524, 0.8488], ["O", "1a", 0.0647, 0.7613, 0.1858], ["O", "1a", 0.1533, 0.7505, 0.8222], ["O", "1a", 0.2354, 0.7449, 0.4235], ["O", "1a", 0.2625, 0.2612, 0.1236], ["O", "1a", 0.328, 0.2848, 0.7059], ["O", "1a", 0.4504, 0.2774, 0.3575], ["O", "1a", 0.5274, 0.9454, 0.9413], ["O", "1a", 0.5304, 0.5721, 0.9521], ["O", "1a", 0.5836, 0.7419, 0.6946], ["O", "1a", 0.6903, 0.2588, 0.1484], ["O", "1a", 0.8094, 0.7624, 0.3873], ["O", "1a", 0.9, 0.2547, 0.8367], ["O", "1a", 0.9211, 0.4385, 0.585], ["O", "1a", 0.9723, 0.0675, 0.5864]]}}, "notes_on_the_results": {"notes": ["Through its 6 to 7 O, each Na shares faces with 0 to 1 Na, 0 to 1 Li and 0 to 1 Co, edges with 3 to 5 Na, 0 to 1 Li, 0 to 1 Co, 0 to 2 C and 1 P, and corners with 2 Na, 0 to 1 Li, 1 to 4 Co, 0 to 3 C and 0 to 2 P. Through its 6 O, Li shares faces with 1 Na and 1 Co, edges with 3 Na, and corners with 1 Na, 2 Co, 3 C and 3 P. Through its 6 O, Co1 shares faces with 2 Na, edges with 2 Na and 1 C, and corners with 5 Na, 1 Li and 4 P. Through its 6 O, Co2 shares faces with 1 Na and 1 Li, edges with 1 Na and 1 C, and corners with 6 Na, 1 Li and 4 P. Through its 3 O, C1 shares edges with 2 Na and 1 Co, and corners with 4 Na and 2 Li. Through its 3 O, C2 shares edges with 2 Na and 1 Co, and corners with 5 Na and 1 Li. Through its 4 O, P1 shares edges with 2 Na, and corners with 3 Na, 2 Li and 4 Co. Through its 4 O, P2 shares edges with 3 Na, and corners with 3 Na, 1 Li and 4 Co.", "The formation energy is relative to bcc Na, bcc Li, Co's fitted energy, graphite, black P (measured enthalpies usually start from red P or else from white P, which lies higher) and O₂'s fitted energy.", "No other structure of this formula was found to lie lower.", "Occupations of the d shells' natural orbitals, out of 1 for each spin, with U = 2.3 eV on Co: Co1, majority 1.00 × 4, 0.99 and minority 1.00, 0.99, 0.11, 0.10, 0.03; Co2, majority 1.00 × 4, 0.99 and minority 1.00, 0.99, 0.12, 0.09, 0.03.", "The electrons with a U may settle in several states, and this is the lowest that a search found in this cell."]}, "run_times": {"relaxation_and_ground_state": ["The learned potential PET-OMat, first guess at the structure, which DFT may not use (26 atoms): 12 s on 4 vCPUs (Intel Xeon).", "r²SCAN+U single point, 30 runs (spin-polarised): from 19 s (26 atoms, 40 k-points, light settings) to 4.0 min (52 atoms, 72 k-points) on 16 vCPUs (Intel Xeon), summing to 26 min.", "r²SCAN+U single point (26 atoms, 36 k-points, light settings): 39 s on 4 vCPUs (Intel Xeon).", "r²SCAN+U search for the lowest filling of the orbitals (26 atoms, 12 k-points, spin-polarised, light settings): 8.0 min on 4 vCPUs (Intel Xeon).", "r²SCAN+U search for the lowest filling of the orbitals (52 atoms, 8 k-points, spin-polarised, light settings): 49 s on 16 vCPUs (Intel Xeon).", "r²SCAN+U relaxation (26 atoms, 36 k-points, spin-polarised, 8 steps): 94 s on 16 vCPUs (Intel Xeon).", "r²SCAN+U single point with band energies, 2 runs (52 atoms, 72 k-points, spin-polarised): 4.3 min (bands at 77 k-points) and 5.5 min (bands at 94 k-points) on 16 vCPUs (Intel Xeon).", "Together these used 11 vCPU-hours."]}}